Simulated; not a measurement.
{"formula": "LaBiO2S", "space_group": "P3m1", "property": "spin–orbit splittings at the band edges", "method": {"name": "r²SCAN with spin–orbit coupling", "program": "dft", "known_error": "In our tests on 11 semiconductors with no atom heavier than tellurium, r²SCAN's split-off energies were typically 5% under the measured ones (in Carrier and Wei, arXiv:cond-mat/0403409), while its gaps are usually too narrow, and its spin splittings have had only one test against measurement (Sakano et al., arXiv:1205.3005)."}, "notes": ["The bands, and so the gap, were made self-consistent with spin–orbit coupling, with no atom moved.", "Coordinates of k are in the reciprocal axes of the conventional cell.", "The remaining notes are on the crystal's structure and ground state.", "Without spin–orbit coupling, the gap in r²SCAN of a compound of Pb, Bi or Po can be far wider than the real one, as it is in PbTe and Bi₂Te₃.", "With spin–orbit coupling a gap in r²SCAN is usually too narrow, so it needn't be nearer the real one than the gap without."], "values": {"r²SCAN_gap_without_the_coupling_eV": 2.93, "r²SCAN_gap_with_the_coupling_eV": 2.2, "valence_top_at": "K", "conduction_bottom_at": "near k = (0.17, 0, 0.12)", "valence_spin_splitting_meV": 10, "conduction_spin_splitting_meV": 890}, "structure": {"cell": {"a": 4.018, "c": 6.871}, "sites": [["La", "1a", 0, 0, 0], ["Bi", "1b", "1/3", "2/3", 0.4392], ["O", "1a", 0, 0, 0.3504], ["O", "1b", "1/3", "2/3", 0.1002], ["S", "1c", "2/3", "1/3", 0.7193]], "relaxed_in": "r²SCAN", "starting_structure": "a calculated one from the Open Quantum Materials Database"}, "ground_state": {"method": "r²SCAN", "program": "dft", "energy_above_hull_meV_per_atom": 55, "magnetic_order": "none"}, "notes_on_the_results": {"notes": ["Without the coupling, neither edge is a threefold level that lies clear of the other bands, so no split-off energy is given.", "Spins at the valence edge: the band's two branches lie 9.8 meV apart. The edge is a valley away from the k-points at which time reversal makes them meet, so it has no linear coefficient. Of such points the band comes nearest to the edge at A, 51 meV lower, near which its branches part by 2αk, with α of 0.12 eV Å across [0 0 1] and next to nothing along it.", "Spins at the conduction edge: the band's two branches lie 888 meV apart. The edge is a valley away from the k-points at which time reversal makes them meet, so it has no linear coefficient."]}, "run_times": {"this_property": ["r²SCAN+SOC single point with band energies (5 atoms, 144 k-points, with a search for the band edges over many further k-points): 11 s on 16 vCPUs (AMD EPYC)."]}}